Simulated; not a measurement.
{"formula": "Li2TaO3", "space_group": "C2/m", "property": "elastic stiffness", "method": {"name": "r²SCAN, from the stresses under strains of about 1% with the atoms relaxed, at 0 K", "program": "dft", "known_error": "In our tests of r²SCAN on semiconductors and insulators without moments, the bulk modulus was typically 6% from the measured one (167 crystals), and the shear modulus 4%, mostly too high (57)."}, "notes": ["The constants are the independent ones, in Voigt's notation, with x along a and y in the plane of a and b.", "The first three moduli are a polycrystal's, as Hill's means of Reuss's and Voigt's bounds, and they give the sound speeds and the Debye temperature. The hydrostatic bulk modulus is a single crystal's, in the limit of zero pressure. The minimum conductivity is Cahill's estimate of what vibrations alone would carry in the same solid fully disordered, at high temperature, and isn't the crystal's.", "An elastically stable crystal can still have unstable vibrations.", "The values leave out spin–orbit coupling."], "values": {"bulk_modulus_GPa": 119, "shear_modulus_GPa": 72.5, "young_modulus_GPa": 181, "poisson_ratio": 0.25, "elastically_stable": true, "elastic_constants_GPa": {"C11": 278, "C12": 104, "C13": 23.5, "C22": 287, "C23": 40.0, "C33": 212, "C44": 49.4, "C55": 47.3, "C66": 108, "C15": 36.4, "C25": -10.7, "C35": 6.2, "C46": -18.7}, "density_g_per_cm3": 7.04, "hydrostatic_bulk_modulus_GPa": 114, "bulk_modulus_bounds_GPa": [114, 124], "shear_modulus_bounds_GPa": [63.3, 81.6], "universal_anisotropy_index": 1.5, "bulk_over_shear_modulus": 1.64, "young_moduli_along_x_y_z_GPa": [206, 229, 205], "linear_compressibilities_along_x_y_z_per_TPa": [2.9, 1.77, 4.13], "longitudinal_sound_speed_km_per_s": 5.53, "transverse_sound_speed_km_per_s": 3.21, "mean_sound_speed_km_per_s": 3.56, "debye_temperature_K": 500, "minimum_lattice_thermal_conductivity_W_per_m_K": 1.5}, "structure": {"cell": {"a": 5.231, "b": 8.78, "c": 5.247, "beta": 108.02}, "sites": [["Li", "2a", 0, 0, 0], ["Li", "2d", 0, 0.5, 0.5], ["Li", "4g", 0, 0.3443, 0], ["Ta", "4h", 0, 0.15, 0.5], ["O", "4i", 0.2545, 0, 0.765], ["O", "8j", 0.2365, 0.1743, 0.274]], "relaxed_in": "r²SCAN", "starting_structure": "a calculated one from the Alexandria database"}, "ground_state": {"method": "r²SCAN", "program": "dft", "energy_above_hull_meV_per_atom": 103, "magnetic_order": "none"}, "notes_on_the_results": {"notes": ["The remaining notes are on the crystal's structure and ground state.", "At its size, the gap in r²SCAN is typically 20 to 40% too narrow, by our tests, and can be under half the real one."]}, "run_times": {"this_property": ["r²SCAN relaxation in a fixed cell for the elastic constants, 9 runs (12 atoms, 8×8×8 k-mesh): from 12 s (1 step) to 41 s (8 steps) on 16 vCPUs (AMD EPYC), summing to 3.6 min."]}}